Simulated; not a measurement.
{"material": "amorphous Ge₁₈Ga₁₆Te₆₆", "nominal_atomic_percent": {"Ga": 16.0, "Ge": 18.0, "Te": 66.0}, "how_its_cells_were_made": "A learned potential (a NEP) cooled 6 melts of about 100 atoms (starting temperature 1200 K) at 0.7 K/ps, under 0.3 GPa, and another, PET-MAD, annealed them. VASP, in r²SCAN+rVV10 without spin, then relaxed each glass's atoms and volume at 0 K. The melts were cooled under a load, which was chosen to bring six trial glasses near their measured densities. So fast a quench leaves more disorder than a real glass has, and the composition may really crystallise or unmix.", "cell": "Number 6 of 6. One cell's values scatter about the glass's.", "atoms_in_the_cell": {"Ga": 16, "Ge": 18, "Te": 66}, "structure": {"method": "A learned potential's quench, last relaxed in r²SCAN+rVV10 by our DFT code.", "cubic_cell_side_angstrom": 14.946, "positions_angstrom": {"Ga": [[1.31, 8.36, 5.03], [2.18, 2.64, 10.21], [4.88, 4.23, 9.5], [9.93, 14.22, 10.58], [5.38, 12.73, 0.01], [1.18, 14.22, 8.37], [3.26, 2.32, 2.7], [11.23, 3.86, 7.97], [10.52, 10.58, 2.56], [4.07, 3.21, 13.59], [8.54, 5.77, 8.43], [10.98, 4.89, 2.34], [11.78, 5.17, 10.96], [12.65, 8.7, 11.0], [3.14, 1.87, 6.63], [6.38, 9.17, 9.7]], "Ge": [[10.16, 1.26, 3.16], [9.61, 0.42, 6.73], [13.33, 7.78, 3.16], [13.13, 9.89, 14.6], [7.71, 13.14, 4.23], [7.94, 12.46, 8.25], [12.66, 3.23, 14.38], [14.87, 10.5, 8.45], [5.44, 6.14, 12.99], [5.79, 5.36, 1.73], [3.04, 14.3, 12.42], [8.78, 11.21, 11.99], [14.25, 11.54, 3.88], [14.09, 2.38, 3.01], [5.32, 9.12, 14.55], [5.55, 10.29, 6.32], [14.6, 12.58, 11.47], [1.75, 4.99, 4.89]], "Te": [[4.34, 1.63, 9.04], [12.1, 3.51, 4.33], [8.55, 14.26, 1.87], [0.11, 0.19, 4.2], [1.16, 4.02, 2.41], [7.28, 10.89, 14.64], [3.46, 6.59, 1.78], [0.18, 7.84, 11.55], [4.33, 8.92, 8.14], [2.66, 14.8, 2.12], [12.16, 9.93, 4.57], [3.68, 7.2, 4.75], [6.13, 3.83, 11.91], [8.87, 13.77, 12.92], [10.18, 2.52, 13.89], [13.86, 12.91, 8.45], [1.28, 13.0, 13.91], [8.25, 1.75, 5.01], [14.46, 6.52, 5.43], [8.74, 8.32, 9.11], [2.62, 14.22, 6.1], [7.99, 10.52, 3.38], [1.44, 10.6, 6.35], [2.0, 1.81, 12.77], [5.31, 2.8, 0.93], [9.37, 6.93, 2.84], [2.95, 13.16, 10.01], [6.23, 5.11, 7.54], [10.85, 7.26, 12.11], [5.62, 14.42, 12.92], [12.44, 11.0, 12.25], [5.51, 12.9, 6.78], [13.75, 3.87, 12.13], [2.54, 5.19, 10.09], [7.22, 6.66, 14.84], [13.35, 5.11, 8.86], [13.8, 1.24, 0.67], [8.06, 0.22, 8.87], [0.69, 9.16, 2.57], [8.09, 9.49, 6.2], [13.0, 14.6, 12.96], [9.14, 3.19, 1.41], [3.01, 5.67, 13.9], [12.52, 13.89, 4.44], [10.36, 11.86, 9.57], [1.43, 10.37, 10.69], [6.53, 11.67, 10.49], [3.22, 11.18, 14.92], [9.58, 3.88, 10.09], [12.81, 5.48, 0.65], [10.92, 8.8, 0.62], [13.73, 11.98, 1.13], [12.98, 8.77, 8.42], [10.15, 5.58, 6.35], [7.34, 5.33, 3.88], [11.92, 1.38, 7.37], [4.88, 8.41, 11.83], [0.09, 1.47, 9.25], [11.94, 0.93, 10.76], [0.93, 3.25, 6.68], [5.43, 14.09, 2.31], [0.34, 8.35, 14.28], [10.94, 12.78, 1.16], [10.0, 12.92, 5.86], [4.38, 9.99, 4.03], [4.66, 2.95, 4.8]]}}, "density": {"method": "The volume that VASP's r²SCAN+rVV10 gave after the learned potential's quench.", "known_error": "It was about 4% under the measured density in 32 chalcogenide glasses and films.", "g_per_cm3": 5.39}, "thermal_conductivity": {"method": "Calculated by the harmonic theory of Allen and Feldman, in r²SCAN+rVV10 without spin, by our plane-wave PAW DFT code. That relaxed the cell's atoms again at its volume, to 0.003 eV/Å, and found its force constants by perturbation theory, at 420 eV and Γ. They were interpolated to 4×4×4 wavevectors. The long-ranged forces of the Born charges are left out in this cell, where the filled and empty levels at that k-point, which may be a defect's, lie within 0.5 eV, and the levels there are smeared by 0.05 eV. A mode's diffusivity sums its couplings to the others by the heat flux, and we gave that sum's delta function a Gaussian's standard deviation of 0.3 meV, which is four spacings of the lower half of the modes. The modes have Bose–Einstein statistics, and the structure is frozen at every temperature. Anharmonicity, the long free paths of sound waves, any electrons' heat and a film's interfaces are left out.", "known_error": "It usually reads low, and it failed its check on changes. For about 35 chalcogenide glasses and films at room temperature, it gave a median of about 0.75 of the measured value, and 0.6 to 1.15 for eight in ten. Most bulk selenides read about 0.7, as did Ge₂Sb₂Te₅, the best-measured film, while one laboratory's films and two Te-rich glasses mostly read high. It followed the changes among bulk Ge–Ga–Se glasses, but among like tellurides it did worse than assuming none. Other temperatures are unchecked, and many such glasses soften or crystallise below 600 K.", "at_300_k_w_per_m_k": 0.145, "along_x_y_and_z_at_300_k_w_per_m_k": [0.137, 0.137, 0.16], "by_temperature_w_per_m_k": {"100 K": 0.136, "150 K": 0.141, "200 K": 0.143, "250 K": 0.144, "300 K": 0.145, "400 K": 0.145, "500 K": 0.146, "600 K": 0.146}}, "run_times": ["r²SCAN+rVV10 relaxation, perturbation theory and Allen–Feldman sums in our DFT code (100 atoms): 4,194 s on 16 vCPUs (AMD EPYC)."]}